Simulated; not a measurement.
{"material": "amorphous Ga₁₁Sb₇Se₈₂", "family": "selector and phase-change alloys", "design": {"base": "Se", "second": "Sb", "second_percent": 7, "third": "Ga", "third_percent": 11, "fourth": null, "fourth_percent": 0}, "nominal_atomic_percent": {"Ga": 11.0, "Sb": 7.0, "Se": 82.0}, "method": "One cell of this glass. A learned potential (a NEP) made a melt of about 100 atoms at 1400 K. The DFT code then cooled it on r²SCAN+rVV10's own forces, from 1200 to 300 K at 14 K/ps under 0.3 GPa, at Γ, with large-core PAW datasets, a cutoff of 300 eV, a smearing of 0.15 eV, steps of 10 fs and a loose convergence of the electrons. It then relaxed the atoms and the volume at 0 K, with its usual datasets. One cell's values scatter about the glass's. The load was chosen to bring six trial glasses near their measured densities when a learned potential cooled them. So fast a quench leaves more disorder than a real glass has, and the composition may really crystallise or unmix. The DFT code calculated the cells in r²SCAN+rVV10 at Γ, without spin. A cell counts as relaxed if no force is over 0.15 eV/Å. A learned potential proposes how the ions follow a strain or a field, and directions in which it slides are pinned. That can leave one cell's modulus a fifth too high. The moduli are Voigt's averages, an upper bound. Neighbours are counted within 0.4 Å of the sum of their covalent radii but not across four-membered rings, and their means are over the atoms. The mean bond length averages each kind of bond's median. The formation energy is from the elements' crystals, in the same build and at the same cutoff but on their own k-meshes, with no correction. The electrons' responses are plain r²SCAN's. ε∞ and the Born charges are by perturbation theory, on a shifted 2×2×2 mesh. The spectrum is the DFT code's, of independent electrons on a 2×2×2 mesh, with the empty bands raised by HSE06's shift. Tauc's line is fitted where α is 100,000 to 400,000 per cm. The index is at 1550 nm, from that spectrum alone. The index leaves out the defects' absorption, below the Tauc gap or under 0.25 eV in r²SCAN. From that cut up to the foot of the range of Tauc's fit, or to 0.2 eV above the cut if that is higher, ε₂ is capped by a curve of Tauc's form, (1 − cut/E)², which is scaled to meet the spectrum there, so that ε₂ falls to zero with no step. That shape is a choice. The cut, and the share of ε₂ that the cap keeps, are the whole glass's. A nearly gapless cell's index can be a fifth from the others'. In plain r²SCAN this cell's gap is 1.07 eV at Γ, but 0.65 eV on the spectrum's mesh, so a gap at Γ overstates its band gap.", "check_against_measurements": "None of these values has been checked against measurements.", "atoms_in_the_cell": {"Ga": 11, "Sb": 7, "Se": 82}, "density_g_per_cm3": 4.595, "youngs_modulus_gpa": null, "mean_coordination": 2.4, "mean_bond_length_angstrom": 2.428, "formation_energy_ev_per_atom": -0.14, "static_dielectric_constant": 15.217, "refractive_index": 2.843, "tauc_gap_ev": 1.293, "bulk_modulus_gpa": null, "shear_modulus_gpa": null, "electronic_dielectric_constant": 8.525, "hse06_gap_between_levels_at_gamma_ev": 1.543, "failures": [], "structure_relaxed_by_dft": {"cubic_cell_side_angstrom": 14.302, "positions_angstrom": {"Ga": [[6.206, 4.848, 7.504], [13.983, 2.658, 7.894], [13.774, 11.185, 11.375], [0.265, 1.288, 4.694], [11.702, 5.52, 7.785], [9.264, 1.825, 3.586], [8.501, 7.028, 9.03], [7.313, 0.731, 1.272], [1.646, 7.188, 12.418], [3.307, 10.503, 5.242], [4.535, 6.739, 5.505]], "Sb": [[4.738, 8.662, 2.1], [10.73, 13.129, 1.022], [10.114, 9.073, 14.102], [10.447, 9.222, 7.087], [5.768, 3.017, 3.899], [6.517, 9.632, 7.94], [3.839, 12.5, 1.645]], "Se": [[11.837, 9.085, 1.761], [0.577, 10.416, 7.461], [13.887, 1.116, 1.08], [0.182, 8.666, 13.667], [2.993, 3.265, 6.947], [8.841, 13.79, 2.777], [3.377, 0.069, 5.358], [2.413, 13.285, 11.62], [4.487, 12.47, 4.375], [9.534, 4.645, 12.325], [0.236, 0.339, 8.277], [8.148, 7.911, 6.716], [8.259, 1.659, 5.739], [3.467, 7.999, 11.05], [8.126, 7.932, 1.301], [0.388, 13.374, 0.296], [5.166, 2.681, 7.611], [6.51, 5.311, 5.017], [10.294, 1.007, 13.912], [9.18, 10.087, 4.222], [2.937, 10.6, 7.58], [2.692, 6.143, 0.035], [8.028, 0.783, 13.335], [2.293, 9.67, 1.904], [4.459, 2.273, 11.694], [7.517, 8.871, 10.201], [12.004, 13.177, 5.794], [0.173, 5.843, 11.069], [2.519, 6.514, 4.284], [12.466, 11.971, 9.52], [5.894, 10.937, 1.528], [4.605, 4.59, 11.379], [4.348, 12.826, 12.962], [2.65, 4.2, 3.822], [8.136, 4.721, 8.903], [4.982, 0.555, 1.544], [7.235, 1.38, 9.714], [4.318, 4.145, 2.126], [0.478, 2.186, 12.23], [14.241, 12.499, 3.364], [10.312, 11.184, 10.082], [13.622, 6.857, 6.739], [14.112, 3.387, 5.641], [12.244, 6.354, 14.153], [5.931, 13.774, 9.65], [14.25, 8.501, 8.548], [7.805, 6.264, 12.494], [13.949, 0.379, 11.054], [10.867, 5.058, 3.904], [7.736, 3.058, 2.114], [10.249, 2.042, 6.979], [1.822, 11.078, 11.052], [12.918, 0.206, 3.178], [1.034, 4.529, 0.433], [9.041, 7.882, 3.426], [4.785, 6.758, 7.862], [5.974, 13.087, 7.418], [9.062, 11.441, 14.277], [5.212, 9.025, 4.667], [10.004, 5.071, 6.105], [13.634, 5.613, 1.598], [1.339, 9.838, 4.066], [10.641, 4.519, 0.044], [13.076, 13.06, 12.944], [2.699, 1.867, 13.188], [9.485, 0.599, 10.144], [5.468, 11.001, 11.949], [11.396, 2.825, 3.342], [11.331, 10.822, 3.218], [4.691, 8.975, 12.817], [10.928, 7.47, 9.127], [5.759, 5.389, 13.276], [1.456, 5.8, 9.114], [2.34, 1.088, 3.509], [12.251, 8.249, 5.422], [12.817, 9.14, 12.065], [7.899, 11.761, 7.263], [1.865, 3.405, 9.045], [12.272, 3.677, 9.168], [9.339, 12.917, 11.392], [10.893, 14.149, 7.611], [0.179, 13.547, 6.084]]}}, "notes_on_the_results": {"why_null": "Values of youngs_modulus_gpa, bulk_modulus_gpa and shear_modulus_gpa that aren't known to be sound are left out."}, "run_times": ["melt and quench on a learned NEP in LAMMPS, and an anneal on PET-MAD-S 1.6, of which only 4 hot melts are used here, 6 runs (100 atoms): 1,021 to 1,229 s each on 4 vCPUs (AMD EPYC).", "r²SCAN+rVV10 dynamics in the DFT code, for one of a quench's four stages, 16 runs (100 atoms): 197 to 403 s each on one H100.", "r²SCAN+rVV10 relaxation, 4 runs (100 atoms): 180 to 300 s each on 8 vCPUs (Intel Xeon).", "r²SCAN optical spectrum and HSE06 levels in the DFT code, 4 runs (100 atoms): 99 to 440 s each on 16 vCPUs (AMD EPYC, Intel Xeon).", "r²SCAN+rVV10 elastic constants in the DFT code, with the ions' moves proposed by the learned potential PET-MAD-S 1.6, 4 runs (100 atoms): 261 to 904 s each on 16 vCPUs (AMD EPYC, Intel Xeon).", "r²SCAN response to a field in the DFT code, 4 runs (100 atoms): 21 to 37 s each on one H100.", "r²SCAN+rVV10 force constants in the DFT code, along moves proposed by the learned potential PET-MAD-S 1.6, 4 runs (100 atoms): 124 to 482 s each on 16 vCPUs (AMD EPYC, Intel Xeon)."]}